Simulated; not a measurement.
{"formula": "RbAgMn2Br8", "space_group": "P-3", "property": "magnetic ground state among collinear orders", "method": {"name": "r²SCAN+U+rVV10 (U = 1.7 eV on Mn)", "program": "dft", "known_error": "On oxides and halides with a U in our tests, it told rightly whether a magnet has a net moment or is an antiferromagnet in 158 of 184, missed measured ordered moments by 0.3 μB on average, and gave an order to 10 of 11 that really have none. Its competing phases and elements may have used any of our builds. Put on one zero, their energies agreed within 0.13 meV per atom in nine of ten, but about one magnetic run in fifty ended in another state."}, "notes": ["The moments are spins alone, and a site's is that within a sphere whose radius is about 0.4 of its atom's shortest bond.", "A label such as Br1 counts that element's sites, in the structure's order.", "The polarisation is averaged over about 0.1 eV."], "caution": "Some of these results are doubtful; see the notes after them.", "structure": {"cell": {"a": 6.702, "c": 9.269}, "sites": [["Rb", "1a", 0, 0, 0], ["Ag", "1b", 0, 0, 0.5], ["Mn", "2d", "1/3", "2/3", 0.261], ["Br", "2d", "1/3", "2/3", -0.002], ["Br", "6g", -0.0256, 0.3073, 0.3279]], "relaxed_in": "r²SCAN+U+rVV10 (U = 1.7 eV on Mn)", "starting_structure": "a calculated one from the Alexandria database"}, "values": {"magnetic_order": "ferrimagnetic", "kind_of_order_is_decided_in_this_method": true, "net_moment_μB_per_formula_unit": 8.0, "magnetisation_T": 0.26, "site_moments_μB": {"Ag": -0.37, "Mn": 4.26, "Br1": -0.04, "Br2": -0.12}, "spin_polarisation_at_fermi_level_percent": 100, "whole_band_gap_of_the_insulating_spin_eV": 4.09, "list_of_orders": [{"order": "parallel spins on Mn with Ag opposed", "energy_meV_per_magnetic_atom": 0}, {"order": "spins opposed in none of the Mn–Mn pairs at 5.88 Å, all at 6.20 Å and none at 6.70 Å", "energy_meV_per_magnetic_atom": 21}, {"order": "spins opposed in 2/3 of the Mn–Mn pairs at 5.88 Å, 2/3 at 6.20 Å and 1/3 at 6.70 Å", "energy_meV_per_magnetic_atom": 79}, {"order": "spins opposed in 2/3 of the Mn–Mn pairs at 5.88 Å, 1/3 at 6.20 Å and 2/3 at 6.70 Å (no moment on Ag)", "energy_meV_per_magnetic_atom": 87}, {"order": "spins opposed in all of the Mn–Mn pairs at 5.88 Å, none at 6.20 Å and none at 6.70 Å", "energy_meV_per_magnetic_atom": 103}]}, "ground_state": {"method": "r²SCAN+U+rVV10", "program": "dft", "energy_above_hull_meV_per_atom": 96}, "notes_on_the_results": {"notes": ["By their coarse meshes of k-points, the list's energies can be several meV off.", "This is the lowest state found from 12 collinear starts. The list's distances and energies, per Mn, are from rougher runs with fewer k-points, on the structure relaxed from parallel spins. With the full k-points, and relaxed only where that promised a gain, the best other state whose large spins aren't parallel lies 21 meV per Mn higher. The list leaves out further states, from +94 up.", "The Mn ions lie on a symmetry axis and, by a rough count from the net moment, may have their d level partly filled, and no run started from a Jahn–Teller distortion that alternates from ion to ion. So r²SCAN+U+rVV10 could have missed a gap that needs such a distortion, or an order of the orbitals or charges.", "The electrons with a U may settle in several states, and this is the lowest that a search found in this cell.", "It is a half-metal, with its gap in the minority spin.", "The crystal comes out as a metal with its U, which suits insulators: a U favours moments, and an order of charges or orbitals that would open a gap can be missed."]}}